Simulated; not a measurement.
{"formula": "Na2Mg(CO3)2", "space_group": "R-3", "property": "Seebeck coefficient against doping and temperature", "of": {"carriers": "holes"}, "method": {"name": "Boltzmann equation at a constant relaxation time, on r²SCAN's bands with spin–orbit coupling", "program": "The DFT code and BoltzTraP2 26.3.1", "known_error": "In our only tests with gaps over 1 eV in r²SCAN, on three oxides and TiCoSb, whose gaps reach 2.2 eV, it fell short of all 14 measured coefficients, typically by a third."}, "notes": ["BoltzTraP2 interpolated the bands from 112 k-points that symmetry leaves distinct, and misses further points near the edges by about 1 meV.", "Each mass is that of one parabolic band with as many holes and the same conductivity or Seebeck coefficient.", "The values without an axis are for grains of all orientations side by side.", "While one sign of carrier conducts, the coefficient depends on how the relaxation time changes with energy, and not on its length. The second set of values has scattering in proportion to the density of states, which in doped crystals missed measurements by more, nearly always falling short, and sometimes had the wrong sign.", "Doping only moves the Fermi level in the static crystal's bands, which is crude at 10²¹ per cm³. Phonon drag and polarons are left out, and whether the crystal can be so doped or so heated isn't calculated.", "The remaining notes are on the crystal's structure and ground state.", "The gap in r²SCAN is typically 20 to 30% too narrow, by our tests."], "caution": "Some of these results are doubtful; see the notes after them.", "values": {"net_doping_per_cm3": [1e+18, 1e+19, 1e+20, 1e+21], "seebeck_coefficient_microvolt_per_K": {"300 K": [822, 623, 425, 225], "600 K": [864, 666, 468, 268], "900 K": [883, 685, 486, 287]}, "seebeck_coefficient_with_scattering_by_density_of_states_microvolt_per_K": {"300 K": [784, 585, 387, 190], "600 K": [854, 655, 457, 259], "900 K": [881, 682, 484, 285]}, "seebeck_coefficient_by_axis_microvolt_per_K": {"a": {"300 K": [824, 625, 427, 227], "600 K": [865, 666, 468, 268], "900 K": [883, 685, 486, 287]}, "c": {"300 K": [810, 612, 413, 214], "600 K": [862, 663, 465, 266], "900 K": [883, 684, 486, 286]}}, "conductivity_over_relaxation_time_1e18_per_ohm_m_s": {"300 K": [0.0011, 0.011, 0.11, 1.0], "600 K": [0.00055, 0.0055, 0.055, 0.52], "900 K": [0.00037, 0.0037, 0.037, 0.36]}, "conductivity_over_relaxation_time_by_axis_1e18_per_ohm_m_s": {"a": {"300 K": [0.0014, 0.014, 0.14, 1.3], "600 K": [0.00072, 0.0072, 0.072, 0.69], "900 K": [0.00049, 0.0049, 0.049, 0.47]}, "c": {"300 K": [0.00043, 0.0043, 0.043, 0.38], "600 K": [0.0002, 0.002, 0.02, 0.19], "900 K": [0.00014, 0.0014, 0.014, 0.13]}}, "fermi_level_below_the_valence_band_top_eV": {"300 K": [-0.21, -0.15, -0.09, -0.03], "600 K": [-0.46, -0.34, -0.22, -0.1], "900 K": [-0.72, -0.55, -0.37, -0.18]}, "conductivity_mass_in_electron_masses": {"300 K": [25, 25, 26, 28], "600 K": [51, 51, 51, 54], "900 K": [76, 76, 76, 79]}, "seebeck_mass_in_electron_masses": {"300 K": [13, 13, 13, 12], "600 K": [8.8, 8.8, 8.8, 8.5], "900 K": [6.8, 6.8, 6.8, 6.6]}, "highest_power_factor_over_relaxation_time_1e10_W_per_m_K2_s": {"300 K": 5.1, "600 K": 3.7, "900 K": 2.9}, "doping_at_that_power_factor_per_cm3": {"300 K": 1e+21, "600 K": 1e+21, "900 K": 1e+21}, "seebeck_coefficient_at_that_power_factor_microvolt_per_K": {"300 K": 225, "600 K": 268, "900 K": 287}, "gap_of_these_bands_eV": 5.28}, "structure": {"cell": {"a": 4.929, "c": 16.25}, "sites": [["Na", "6c", 0, 0, 0.1979], ["Mg", "3a", 0, 0, 0], ["C", "6c", 0, 0, 0.4097], ["O", "18f", 0.0432, 0.451, 0.2556]], "relaxed_in": "r²SCAN", "starting_structure": "a measured one from the Crystallography Open Database"}, "ground_state": {"method": "r²SCAN", "program": "dft", "energy_above_hull_meV_per_atom": 0, "magnetic_order": "none"}, "notes_on_the_results": {"notes": ["The holes are so heavy that they may hop rather than move in bands, which the calculation assumes.", "The bands have a gap of 5.28 eV, against a gap of 5.28 eV without spin–orbit coupling.", "Within 0.3 eV of their top, the valence bands have maxima at the zone-boundary point k = (0.5, 0, 0.5) (3 valleys) and at the zone-boundary point k = (0, 0.5, 1) (3 valleys, 0.11 eV lower). Here k is in the reciprocal axes of the conventional cell. Valleys with a barrier of under 15 meV between them count as one.", "The highest power factor is sought among the dopings of 10¹⁷ to 10²¹ per cm³ that give the coefficient the carriers' own sign, and leave the Fermi level within 0.5 eV of the gap. At 300, 600 and 900 K it is still rising at one of those limits."]}, "run_times": {"this_property": ["r²SCAN+SOC single point with band energies, 2 runs (11 atoms, 98 k-points): 8 s (bands at 78 k-points) and 9 s (bands at 74 k-points) on 16 vCPUs (AMD EPYC).", "BoltzTraP2, band interpolation and Boltzmann transport (11 atoms, 8 bands, 112 irreducible k-points): 8 s on 4 vCPUs (Intel Xeon).", "BoltzTraP2, band interpolation and search for valleys (11 atoms, 8 bands, 112 irreducible k-points): 2 s on 4 vCPUs (Intel Xeon).", "Together these used 5.2 vCPU-minutes."]}}